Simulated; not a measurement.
{"formula": "Na3VP3O9N", "space_group": "P2_13", "property": "orbital make-up of the electronic states", "method": {"name": "r²SCAN+U (U = 1 eV on V), with Löwdin's projections of the states", "program": "our DFT code", "known_error": "In our tests on eleven compounds of Cr to Ni, VASP's U, which acts on other orbitals than our DFT code's, gave the d states 1 to 9 points more of the valence edge, in one made the lowest empty state another band's, and moved the d states' centre up by up to 0.4 eV and the anion's p down by up to 0.6 in the five where those were compared, while another choice of orbitals often changes a share by 10 to 60% of itself."}, "notes": ["Our DFT code projects the states on free atoms' orbitals, made orthogonal by Löwdin's method, and our own script averages over energy, so counts and shares are approximate.", "A shell's centre is the mean energy of the middle 80% of its filled states, over all its element's atoms, and its marks are the means around their 10% and 90% points. Its count includes its share of the bonds, so a formally empty shell has one too.", "Energies are from the valence-band top, and states are counted down to −12 eV. A shell may have gaps between its marks, so its centre is a mean and needn't be a level. Weight in a distant band can pull a mark far out, and the centre too.", "The U lowers the filled states of the shell that it acts on and raises the empty ones, so these figures depend on its size.", "The shares of the highest filled and the lowest empty state are means over any states that are degenerate with them. Those within 0.3 eV can differ, since a flatter band nearby can outweigh that state.", "The rest of the states lies in shells that aren't named, such as most elements' outer s, or in no orbital, as between the atoms. Most metals' empty p shells aren't projected on, so their neighbours' counts and shares take in part of that weight.", "The remaining notes are on the crystal's structure and ground state.", "In our tests on oxides, the gap in r²SCAN with a U missed measured ones by 0.5 eV on average, and was about as often too wide as too narrow.", "r²SCAN+U can choose the wrong magnetic order, or give one to a crystal that really has none."], "caution": "Some of these results are doubtful; see the notes after them.", "values": {"filled_shells": {"V 3d": {"electrons_per_atom": 3.1, "centre_eV": -2.23, "lower_mark_eV": -7.0, "upper_mark_eV": -0.1}, "P 3p": {"electrons_per_atom": 1.2, "centre_eV": -6.69, "lower_mark_eV": -9.4, "upper_mark_eV": -4.0}, "O 2p": {"electrons_per_atom": 5.1, "centre_eV": -4.16, "lower_mark_eV": -7.3, "upper_mark_eV": -2.1}, "N 2p": {"electrons_per_atom": 4.4, "centre_eV": -5.66, "lower_mark_eV": -10.2, "upper_mark_eV": -1.6}}, "shares_within_0.3_eV_of_the_valence_band_top_percent": {"V 3d": 76, "O 2p": 21, "P 3p": 1, "N 2p": 1, "the rest": 2}, "shares_within_0.3_eV_of_the_conduction_band_bottom_percent": {"V 3d": 86, "O 2p": 10, "P 3p": 1, "the rest": 2}, "shares_of_the_highest_filled_state_percent": {"V 3d": 73, "O 2p": 25, "the rest": 2}, "shares_of_the_lowest_empty_state_percent": {"V 3d": 87, "O 2p": 10, "P 3p": 1, "the rest": 2}, "other_spins_edge_below_the_valence_band_top_eV": 1.51, "other_spins_edge_above_the_conduction_band_bottom_eV": 1.22, "top_and_bottom_have_opposite_spins": false}, "structure": {"cell": {"a": 9.423}, "sites": [["Na", "4a", 0.0088, 0.0088, 0.0088], ["Na", "4a", 0.392, 0.392, 0.392], ["Na", "4a", 0.8016, 0.8016, 0.8016], ["V", "4a", 0.5798, 0.5798, 0.5798], ["P", "12b", 0.0834, 0.245, 0.3325], ["O", "12b", 0.0002, 0.1113, 0.372], ["O", "12b", 0.0226, 0.8532, 0.2272], ["O", "12b", 0.0485, 0.8317, 0.8087], ["N", "4a", 0.1966, 0.1966, 0.1966]], "relaxed_in": "r²SCAN+U (U = 1 eV on V)", "starting_structure": "a measured one from the Crystallography Open Database"}, "ground_state": {"method": "r²SCAN+U", "program": "our DFT code", "energy_above_hull_meV_per_atom": 0, "magnetic_order": "ferromagnetic", "kind_of_order_is_decided_in_this_method": false}, "notes_on_the_results": {"notes": ["What a shell has below the lowest energy that is counted, as in the 2s bands of N, O and F, is left out, so its count can be short. That limit may run through a band here, so the marks and centres of N 2p may depend on it.", "The remaining notes are on the crystal's structure and ground state.", "The magnetic order is undecided, since the lowest states are too close to rank with confidence.", "The gap depends on the order: in r²SCAN+U and on the same k-points, another state, with opposed spins and no net moment, has a gap that is 0.07 eV wider.", "The electrons with a U may settle in several states, and this is the lowest that a search found in this cell."]}, "run_times": {"this_property": ["Our DFT code, r²SCAN+U single point with density of states (68 atoms, 3×3×3 k-mesh, 6×6×6 k-mesh for the density of states, spin-polarised): 6.4 min on 16 vCPUs (AMD EPYC)."]}}